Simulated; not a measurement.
{"material": "amorphous Ti₆₂Hf₃₈ oxide", "family": "optical oxide films and glasses", "design": {"base": "Ti", "second": "Hf", "second_percent": 38, "third": null, "third_percent": 0, "fourth": null, "fourth_percent": 0}, "nominal_atomic_percent": {"Hf": 12.67, "O": 66.67, "Ti": 20.67}, "method": "One cell of this glass, which learned potentials quenched from the melt and DFT then relaxed. One cell's values scatter about the glass's. Springs kept the hot anions from pairing. So fast a quench leaves more disorder than a real glass has, and the composition may really crystallise or unmix. VASP then calculated the cells in r²SCAN+rVV10 at one k-point, without spin. A cell counts as relaxed if no force is over 0.15 eV/Å. A learned potential proposes how the ions follow a strain or a field, and directions in which it slides are pinned. That can leave one cell's modulus a fifth too high. The moduli are Voigt's averages, an upper bound. Neighbours are counted within 1.32 times the cation's usual distance to its three nearest anions, and their means are over the cations. The mean bond length averages each kind of bond's median. The formation energy is from the elements' crystals and molecules, whose runs had their own cutoff and k-meshes, with no correction. The electrons' responses are plain r²SCAN's. The spectrum is of independent electrons on a finer mesh, with the empty bands raised by HSE06's shift. Tauc's line is fitted where α is 30,000 to 200,000 per cm, and no gap is given where it ends well below the cells' lowest transitions. The index is at 633 nm, from ε∞ in a finite field, with that spectrum's dispersion.", "check_against_measurements": {"summary": "Against measurements on dense films and bulk glasses of oxides and oxynitrides, this method's mean error, and its root-mean-square error in a change, were: density 1% low and 5% (45 cases); Young's modulus 18% low and 21% (29 cases); index 1% high and 3% (34 cases); dielectric constant κ 3% low and 37% (76 cases); Tauc gap 13% low and 23% (31 cases, and 1 with no value). Over amorphous materials of all sorts, they were 1% high and 2% for 50 bond lengths, and 1% high and 13% for 53 coordination numbers. No formation energy or thermal conductivity was compared.", "properties": {"density": {"bar": "met", "least_change_taken_as_resolved": "12%"}, "Young's modulus": {"bar": "missed, with an error in a change of 21% (23% among films), against a bar of 11% and 64% for predicting no change", "least_change_taken_as_resolved": "26%"}, "refractive index": {"bar": "missed, with an error in a change of 4.1% among films, against a bar of 3.5% and 19% for predicting no change", "least_change_taken_as_resolved": "7%"}, "dielectric constant κ": {"bar": "missed, with an error in a change of 37% (45% among films), against a bar of 15% and 90% for predicting no change", "least_change_taken_as_resolved": "57%"}, "Tauc gap": {"bar": "missed, with an error in a change of 23%, against a bar of 9% and 39% for predicting no change", "least_change_taken_as_resolved": "26%"}, "mean bond length": {"bar": "missed, with an error in a change of 2.7% among films, against a bar of 2% and 22% for predicting no change", "least_change_taken_as_resolved": "4%"}, "mean coordination number": {"bar": "missed, with an error in a change of 13% (15% among films), against a bar of 10% and 69% for predicting no change", "least_change_taken_as_resolved": "17%"}}}, "atoms_in_the_cell": {"Hf": 13, "O": 68, "Ti": 21}, "density_g_per_cm3": 6.29, "youngs_modulus_gpa": 151.054, "mean_coordination": 6.118, "mean_bond_length_angstrom": 2.028, "formation_energy_ev_per_atom": -3.478, "static_dielectric_constant": 22.378, "refractive_index": 2.31, "tauc_gap_ev": 4.03, "bulk_modulus_gpa": 129.007, "shear_modulus_gpa": 57.882, "electronic_dielectric_constant": 5.072, "hse06_gap_between_levels_at_gamma_ev": 4.051, "failures": [], "structure_from_the_learned_potential": {"cubic_cell_side_angstrom": 10.546, "positions_angstrom": {"Hf": [[1.348, 8.573, 9.041], [9.947, 7.226, 3.888], [9.457, 0.245, 8.835], [1.369, 1.944, 6.03], [10.037, 6.948, 0.387], [3.832, 5.975, 8.154], [9.878, 10.143, 5.584], [8.92, 3.292, 7.316], [3.468, 3.661, 0.716], [9.306, 7.253, 7.101], [4.362, 10.064, 10.332], [9.933, 3.353, 0.426], [7.708, 4.681, 4.901]], "O": [[0.991, 0.065, 8.853], [5.425, 8.905, 9.043], [8.968, 10.4, 2.05], [2.917, 8.38, 3.154], [8.926, 8.357, 5.336], [6.676, 5.419, 1.593], [10.366, 7.11, 8.83], [10.062, 3.96, 8.967], [8.858, 7.676, 2.066], [6.446, 8.566, 1.127], [1.597, 3.324, 4.466], [4.031, 8.173, 0.984], [10.077, 2.622, 2.359], [10.169, 5.158, 1.062], [2.477, 0.974, 4.088], [8.697, 5.351, 6.574], [4.892, 2.978, 2.308], [2.423, 9.754, 10.469], [7.365, 4.179, 8.723], [8.103, 0.578, 4.882], [2.852, 5.826, 4.787], [1.688, 7.049, 10.456], [3.452, 1.549, 10.123], [4.98, 7.06, 6.62], [3.097, 5.398, 1.615], [5.663, 4.652, 4.621], [5.323, 2.42, 8.055], [3.178, 4.413, 9.336], [10.148, 1.364, 10.349], [0.378, 9.212, 3.923], [10.521, 5.324, 4.049], [8.049, 9.699, 9.944], [5.364, 7.189, 3.48], [3.083, 7.88, 8.291], [1.91, 5.489, 7.491], [9.93, 9.265, 7.518], [3.833, 10.472, 8.153], [0.709, 7.521, 2.146], [8.05, 1.728, 8.511], [7.915, 6.442, 3.942], [10.497, 1.254, 4.356], [6.623, 9.577, 3.225], [7.859, 3.702, 3.136], [8.027, 6.649, 10.272], [1.346, 10.406, 6.004], [6.225, 0.865, 10.485], [4.395, 10.135, 4.081], [1.823, 2.307, 8.107], [0.433, 6.937, 5.812], [9.94, 1.36, 6.996], [4.358, 4.681, 6.666], [10.47, 9.041, 0.137], [5.406, 1.794, 4.59], [2.703, 2.328, 2.103], [4.575, 0.131, 1.761], [3.292, 8.811, 5.891], [6.959, 3.3, 6.354], [3.473, 2.12, 6.321], [1.1, 0.428, 1.746], [5.475, 6.239, 9.41], [7.16, 1.502, 2.432], [9.009, 3.108, 5.144], [7.877, 3.122, 0.399], [1.443, 3.11, 0.069], [0.449, 3.775, 6.651], [5.913, 9.81, 6.289], [5.518, 3.695, 0.045], [7.558, 7.811, 7.885]], "Ti": [[1.15, 5.228, 5.434], [5.186, 3.168, 6.066], [2.548, 7.122, 1.533], [4.575, 6.113, 5.027], [7.064, 8.196, 9.523], [1.168, 2.154, 3.118], [6.758, 5.214, 10.07], [3.639, 1.686, 8.152], [2.445, 9.625, 4.577], [6.635, 3.287, 1.833], [4.583, 8.878, 7.18], [8.773, 2.008, 3.691], [4.74, 8.828, 2.655], [7.259, 10.358, 1.463], [7.069, 7.017, 2.362], [1.505, 0.969, 10.422], [6.28, 0.085, 4.749], [6.609, 2.378, 9.468], [0.03, 9.534, 1.931], [4.112, 1.381, 3.113], [1.365, 4.06, 8.528]]}}, "structure_relaxed_by_dft": {"cubic_cell_side_angstrom": 10.522, "positions_angstrom": {"Hf": [[1.346, 8.562, 9.009], [9.915, 7.205, 3.874], [9.437, 0.234, 8.83], [1.35, 1.937, 6.033], [10.013, 6.942, 0.38], [3.814, 5.963, 8.125], [9.857, 10.112, 5.579], [8.891, 3.272, 7.297], [3.464, 3.642, 0.702], [9.286, 7.225, 7.087], [4.356, 10.057, 10.304], [9.906, 3.351, 0.433], [7.71, 4.663, 4.873]], "O": [[0.99, 0.076, 8.816], [5.419, 8.895, 9.02], [8.971, 10.414, 2.081], [2.914, 8.347, 3.152], [8.896, 8.326, 5.332], [6.656, 5.383, 1.587], [10.344, 7.074, 8.816], [10.027, 3.938, 8.955], [8.84, 7.706, 2.053], [6.401, 8.547, 1.124], [1.602, 3.325, 4.485], [4.005, 8.16, 0.969], [10.071, 2.609, 2.356], [10.13, 5.158, 1.076], [2.473, 0.965, 4.071], [8.667, 5.337, 6.561], [4.875, 2.964, 2.283], [2.417, 9.751, 10.427], [7.355, 4.165, 8.709], [8.094, 0.562, 4.871], [2.848, 5.826, 4.759], [1.683, 7.051, 10.434], [3.442, 1.569, 10.102], [4.978, 7.048, 6.601], [3.105, 5.385, 1.596], [5.659, 4.637, 4.603], [5.314, 2.414, 8.029], [3.167, 4.41, 9.31], [10.121, 1.363, 10.33], [0.38, 9.191, 3.929], [10.457, 5.3, 4.063], [8.028, 9.681, 9.984], [5.362, 7.174, 3.452], [3.083, 7.868, 8.27], [1.912, 5.472, 7.449], [9.918, 9.23, 7.515], [3.832, 10.454, 8.138], [0.696, 7.506, 2.141], [8.02, 1.696, 8.482], [7.903, 6.421, 3.899], [10.48, 1.245, 4.355], [6.614, 9.55, 3.204], [7.849, 3.674, 3.12], [7.99, 6.643, 10.294], [1.353, 10.381, 6.005], [6.184, 0.861, 10.464], [4.394, 10.105, 4.082], [1.807, 2.308, 8.103], [0.44, 6.925, 5.796], [9.921, 1.347, 6.989], [4.355, 4.679, 6.645], [10.451, 9.04, 0.131], [5.389, 1.791, 4.576], [2.687, 2.331, 2.101], [4.534, 0.129, 1.757], [3.302, 8.79, 5.874], [6.953, 3.289, 6.337], [3.453, 2.128, 6.306], [1.109, 0.425, 1.734], [5.46, 6.245, 9.377], [7.13, 1.478, 2.441], [8.995, 3.083, 5.136], [7.86, 3.074, 0.396], [1.431, 3.12, 0.069], [0.431, 3.769, 6.652], [5.907, 9.806, 6.281], [5.511, 3.688, 0.028], [7.55, 7.807, 7.887]], "Ti": [[1.154, 5.209, 5.429], [5.182, 3.167, 6.036], [2.546, 7.108, 1.537], [4.571, 6.104, 5.005], [7.038, 8.174, 9.52], [1.174, 2.159, 3.132], [6.726, 5.205, 10.04], [3.628, 1.691, 8.126], [2.439, 9.602, 4.57], [6.622, 3.272, 1.82], [4.589, 8.859, 7.169], [8.759, 1.984, 3.672], [4.732, 8.806, 2.644], [7.266, 10.325, 1.452], [7.065, 6.996, 2.321], [1.499, 0.971, 10.394], [6.267, 0.084, 4.728], [6.592, 2.36, 9.434], [0.034, 9.515, 1.938], [4.103, 1.377, 3.097], [1.349, 4.058, 8.513]]}}, "run_times": ["melt and quench on the learned potential PET-MAD-S 1.6 (with VASP's single points, to correct its pressure), 6 runs (99 to 102 atoms): 6,796 to 10,091 s each on 4 vCPUs (AMD EPYC, Intel Xeon).", "r²SCAN+rVV10 relaxation in VASP, 6 runs (99 to 102 atoms): 483 to 1,843 s each on 16 vCPUs (AMD EPYC, Intel Xeon).", "r²SCAN response to a field in VASP, 4 runs (102 atoms): 914 to 2,208 s each on 16 vCPUs (AMD EPYC, Intel Xeon).", "r²SCAN+rVV10 force constants in VASP, 4 runs (102 atoms): 738 to 1,289 s each on 16 vCPUs (AMD EPYC, Intel Xeon).", "r²SCAN+rVV10 elastic constants in VASP, 6 runs (99 to 102 atoms): 1,223 to 3,535 s each on 16 vCPUs (AMD EPYC, Intel Xeon).", "HSE06 levels in VASP, 4 runs (102 atoms): 169 to 310 s each on 16 vCPUs (AMD EPYC, Intel Xeon).", "r²SCAN optical spectrum in VASP, 4 runs (102 atoms): 842 to 1,036 s each on 16 vCPUs (AMD EPYC, Intel Xeon)."]}